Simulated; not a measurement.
{"material": "amorphous Hf₂Si₂O₅N₂", "defect": "interstitial Cu", "method": "These results are calculated by density functional theory, in the hybrid HSE06 unless a key names another functional. The film is modelled by 6 periodic cells, with no surface, which were chosen from 12 for a low energy, a wide gap and few dangling bonds. First the learned potential PET-MAD-S 1.6 quenched them from the melt at about 70 K/ps, with springs to keep hot anions from pairing. r²SCAN then aged each by keeping whichever of over 100 local disturbances lowered it, and r²SCAN+rVV10 relaxed it to zero stress. Plain r²SCAN then relaxed its atoms once more. Each site is a random hollow of a cell. The film only relaxes about the defect, and isn't melted or annealed with it, so an impurity that was there during growth may be bonded otherwise. The search can move the defect by a bond or more, and to another place at each charge. Our plane-wave PAW DFT code relaxed each charge at fixed volume and spin, first in r²SCAN (500 eV) from distorted starts and from the neighbouring charges' structures, and then in HSE06 (450 eV) from the best of those, at Γ. Spin–orbit coupling and zero-point motion are left out. Charged cells have Kumagai and Oba's correction, and vertical levels that of Gake et al., both in our own code, with the film's dielectric constants from perturbation theory in r²SCAN, at Γ in one to three of its cells.", "known_error": "In our tests, mostly on vacancies, H and main-group guests in oxides and nitrides, a site's thermodynamic level in HSE06 moved by 0.05 eV in VASP at the same structures (root mean square), by 0.2 in a cell four times as large, and by 0.2 with 60% more starts, which moved a mean of six sites by 0.1. Most hardly moved, and a few by 1 eV or more. Those starts moved HSE06's vertical levels by 0.4 eV, and formation energies in both HSE06 and r²SCAN by 0.2, apart from two sites in Si₃N₄. Where we compared them, HSE06's gaps of such cells lay from about 1.5 eV under measured ones (SiO₂ and AlN) to about 1 over (Nb₂O₅), so whether a level near an edge is in a real film's gap isn't settled.", "check_against_measurements": "We found no measured level of an identified defect in an amorphous nitride. In HSE06, eleven vertical levels in amorphous oxides were 0.9 eV from measured absorption, photoemission and detrapping energies (root mean square), which misses our bar of 0.6, though an absorption also has the attraction that these leave out. The error in a change was 1.2 eV, against 2.1 for predicting none. HSE06's thermodynamic levels in two silicate glasses failed against redox potentials in melts: under 80% of pairs were in order, and changes were worse than predicting none. A melt compensates each charge and these cells don't, and the errors follow the defect's charge, by about 1 eV for each unit.", "warnings": [], "definitions": "A level is the Fermi level at which two relaxed charges are equal in energy, whatever barrier lies between them. A vertical level keeps the atoms of its first charge, and has no attraction between electron and hole. Each method's edges are its own highest filled and lowest empty levels of the same cell with nothing added. They can be tail states, and they and the film's own traps can lie on the miscoordinated atoms that a fast quench leaves. U is the level at which a charge gains an electron less that at which it loses one. It is given only at sites where every carrier is on or beside the defect, and the spin on the Cu changes in both steps with no bond between anions made or broken, so its mean needn't be the difference of the mean levels. A carrier counts as spread if under about half of it lies in a sphere of 15 atoms' volume. So small a cell can't hold a shallow, hydrogen-like state. A state with no unpaired electron is spin-restricted. Each method has its own state of each charge, which is the lowest that it found, except that one with a spread carrier has to be 0.7 eV lower to count, and one with a carrier trapped elsewhere 0.5 eV. Charges that weren't tried can be lower, as the film itself can trap further carriers. A bond is any contact within 0.45 Å of the covalent radii's sum that no third atom bridges at over 80°. Formation energies have the Fermi level at the method's own valence edge, and exchange atoms with fcc Cu. They leave out what the glass itself gained, where undoing the defect shows a gain. If the Cu held all the change, its formal valence would be the charge.", "charges_tried": ["+3", "+2", "+1", "0", "−1"], "sites": 6, "levels": [{"charges": "+3/+2", "above_valence_edge_in_hse06_ev": {"mean": 0.51, "standard_deviation": 0.33, "sites": 6}, "below_conduction_edge_in_hse06_ev": {"mean": 3.88, "standard_deviation": 0.38, "sites": 6}, "above_valence_edge_by_site_in_hse06_ev": [0.04, 0.32, 0.71, 0.35, 0.95, 0.69], "above_valence_edge_where_all_carriers_are_on_or_beside_the_defect_in_hse06_ev": {"mean": 0.04, "sites": 1}, "above_valence_edge_in_r2scan_ev": {"mean": -0.05, "standard_deviation": 0.2, "sites": 6}, "notes_on_hse06": ["At 5 of the 6 sites a carrier lies mainly on the film's atoms beyond the defect's first neighbours at charge +3, in a trap that the film has anyway or that the defect made.", "At 1 of the 6 sites the spin changes on the atoms beside the Cu, and hardly on the Cu itself."]}, {"charges": "+2/+1", "above_valence_edge_in_hse06_ev": {"mean": 1.01, "standard_deviation": 0.54, "sites": 6}, "below_conduction_edge_in_hse06_ev": {"mean": 3.37, "standard_deviation": 0.5, "sites": 6}, "above_valence_edge_by_site_in_hse06_ev": [1.83, 1.4, 0.34, 1.0, 0.89, 0.62], "above_valence_edge_in_r2scan_ev": {"mean": 0.38, "standard_deviation": 0.5, "sites": 6}}, {"charges": "+1/0", "above_valence_edge_in_hse06_ev": {"mean": 3.37, "standard_deviation": 0.52, "sites": 6}, "below_conduction_edge_in_hse06_ev": {"mean": 1.02, "standard_deviation": 0.41, "sites": 6}, "above_valence_edge_by_site_in_hse06_ev": [3.87, 2.8, 3.69, 3.59, 3.62, 2.62], "above_valence_edge_where_all_carriers_are_on_or_beside_the_defect_in_hse06_ev": {"mean": 3.18, "standard_deviation": 0.55, "sites": 4}, "above_valence_edge_in_r2scan_ev": {"mean": 2.69, "standard_deviation": 0.49, "sites": 6}, "notes_on_hse06": ["At 2 of the 6 sites a carrier lies mainly on the film's atoms beyond the defect's first neighbours at charge 0, in a trap that the film has anyway or that the defect made."]}, {"charges": "0/−1", "above_valence_edge_in_hse06_ev": {"mean": 3.17, "standard_deviation": 0.46, "sites": 6}, "below_conduction_edge_in_hse06_ev": {"mean": 1.22, "standard_deviation": 0.29, "sites": 6}, "above_valence_edge_by_site_in_hse06_ev": [3.89, 2.56, 2.98, 3.17, 3.46, 2.96], "above_valence_edge_where_all_carriers_are_on_or_beside_the_defect_in_hse06_ev": {"mean": 2.99, "standard_deviation": 0.37, "sites": 4}, "above_valence_edge_in_r2scan_ev": {"mean": 2.44, "standard_deviation": 0.5, "sites": 6}, "notes_on_hse06": ["At 2 of the 6 sites a carrier lies mainly on the film's atoms beyond the defect's first neighbours at charge 0, in a trap that the film has anyway or that the defect made."]}, {"charges": "+3/+1", "above_valence_edge_in_hse06_ev": {"mean": 0.76, "standard_deviation": 0.17, "sites": 6}, "below_conduction_edge_in_hse06_ev": {"mean": 3.62, "standard_deviation": 0.16, "sites": 6}, "above_valence_edge_by_site_in_hse06_ev": [0.94, 0.86, 0.52, 0.68, 0.92, 0.65], "above_valence_edge_where_all_carriers_are_on_or_beside_the_defect_in_hse06_ev": {"mean": 0.94, "sites": 1}, "above_valence_edge_in_r2scan_ev": {"mean": 0.17, "standard_deviation": 0.2, "sites": 6}, "notes_on_hse06": ["At 5 of the 6 sites a carrier lies mainly on the film's atoms beyond the defect's first neighbours at charge +3, in a trap that the film has anyway or that the defect made."]}, {"charges": "+1/−1", "above_valence_edge_in_hse06_ev": {"mean": 3.27, "standard_deviation": 0.46, "sites": 6}, "below_conduction_edge_in_hse06_ev": {"mean": 1.12, "standard_deviation": 0.31, "sites": 6}, "above_valence_edge_by_site_in_hse06_ev": [3.88, 2.68, 3.33, 3.38, 3.54, 2.79], "above_valence_edge_in_r2scan_ev": {"mean": 2.57, "standard_deviation": 0.45, "sites": 6}}], "vertical_levels": [{"from_charge": "+3", "to_charge": "+2", "above_valence_edge_in_hse06_ev": {"mean": 1.13, "sites": 1}, "below_conduction_edge_in_hse06_ev": {"mean": 3.51, "sites": 1}, "above_valence_edge_by_site_in_hse06_ev": [1.13, null, null, null, null, null], "notes_on_hse06": ["At 5 of the 6 sites there is no value, as a carrier lay away from the defect, the orbital nearest the gap wasn't the defect's, the changed state wasn't found on it, or a calculation failed. The mean leaves such sites out."]}, {"from_charge": "+2", "to_charge": "+1", "above_valence_edge_in_hse06_ev": {"mean": 2.28, "standard_deviation": 0.61, "sites": 6}, "below_conduction_edge_in_hse06_ev": {"mean": 2.11, "standard_deviation": 0.57, "sites": 6}, "above_valence_edge_by_site_in_hse06_ev": [3.15, 2.71, 1.38, 2.28, 2.15, 2.0]}, {"from_charge": "+1", "to_charge": "+2", "above_valence_edge_in_hse06_ev": {"mean": -0.03, "standard_deviation": 0.54, "sites": 3}, "below_conduction_edge_in_hse06_ev": {"mean": 4.4, "standard_deviation": 0.3, "sites": 3}, "above_valence_edge_by_site_in_hse06_ev": [0.58, -0.42, null, -0.25, null, null], "notes_on_hse06": ["At 2 of the 6 sites it lies within the valence band.", "At 3 of the 6 sites there is no value, as a carrier lay away from the defect, the orbital nearest the gap wasn't the defect's, the changed state wasn't found on it, or a calculation failed. The mean leaves such sites out."]}, {"from_charge": "0", "to_charge": "+1", "above_valence_edge_in_hse06_ev": {"mean": 1.75, "standard_deviation": 0.65, "sites": 4}, "below_conduction_edge_in_hse06_ev": {"mean": 2.59, "standard_deviation": 0.56, "sites": 4}, "above_valence_edge_by_site_in_hse06_ev": [null, 1.11, 2.47, null, 2.13, 1.3], "notes_on_hse06": ["At 2 of the 6 sites there is no value, as a carrier lay away from the defect, the orbital nearest the gap wasn't the defect's, the changed state wasn't found on it, or a calculation failed. The mean leaves such sites out."]}, {"from_charge": "0", "to_charge": "−1", "above_valence_edge_in_hse06_ev": {"mean": 4.13, "standard_deviation": 0.41, "sites": 4}, "below_conduction_edge_in_hse06_ev": {"mean": 0.21, "standard_deviation": 0.3, "sites": 4}, "above_valence_edge_by_site_in_hse06_ev": [null, 3.68, 4.48, null, 4.49, 3.89], "notes_on_hse06": ["At 2 of the 6 sites there is no value, as a carrier lay away from the defect, the orbital nearest the gap wasn't the defect's, the changed state wasn't found on it, or a calculation failed. The mean leaves such sites out.", "At 1 of the 6 sites it lies within the conduction band."]}, {"from_charge": "−1", "to_charge": "0", "above_valence_edge_in_hse06_ev": {"mean": 1.46, "standard_deviation": 0.63, "sites": 6}, "below_conduction_edge_in_hse06_ev": {"mean": 2.93, "standard_deviation": 0.57, "sites": 6}, "above_valence_edge_by_site_in_hse06_ev": [1.38, 1.23, 1.2, 0.59, 2.38, 1.98]}], "u_by_charge_in_hse06_ev": {"+1": {"mean": 2.37, "standard_deviation": 0.85, "sites": 4}, "0": {"mean": -0.19, "standard_deviation": 0.43, "sites": 4}}, "states_in_hse06": [{"charge": "+3", "sites_by_where_its_carriers_lie": {"some trapped elsewhere in the film": 5, "on or beside the defect": 1}, "sites_where_it_is_the_lowest_of_the_charges_tried_somewhere_in_the_gap": 6, "sites_by_unpaired_electrons": {"2": 4, "0": 2}, "sites_by_element_with_most_spin": {"N": 4}, "sites_with_a_new_bond_between_anions": {"N–N": 2}, "the_guests_spin_and_bonds_are_of": "the 1 of these sites with no carrier elsewhere", "spin_on_the_added_Cu_where_the_state_has_unpaired_electrons": {"mean": 0.69, "sites": 1}, "bonds_of_the_added_Cu": {"O": {"mean_number": 2.0, "mean_length_angstrom": 1.98}, "N": {"mean_number": 2.0, "mean_length_angstrom": 2.07}}, "formation_energy_in_r2scan_ev": {"mean": -0.75, "standard_deviation": 0.66, "sites": 6}}, {"charge": "+2", "sites_by_where_its_carriers_lie": {"on or beside the defect": 6}, "sites_where_it_is_the_lowest_of_the_charges_tried_somewhere_in_the_gap": 3, "sites_by_unpaired_electrons": {"1": 6}, "sites_by_element_with_most_spin": {"Cu": 6}, "spin_on_the_added_Cu_where_the_state_has_unpaired_electrons": {"mean": 0.69, "standard_deviation": 0.04, "sites": 6}, "bonds_of_the_added_Cu": {"O": {"mean_number": 2.8, "mean_length_angstrom": 1.99}, "N": {"mean_number": 1.2, "mean_length_angstrom": 2.06}}, "formation_energy_in_r2scan_ev": {"mean": -0.8, "standard_deviation": 0.7, "sites": 6}}, {"charge": "+1", "sites_by_where_its_carriers_lie": {"on or beside the defect": 6}, "sites_where_it_is_the_lowest_of_the_charges_tried_somewhere_in_the_gap": 6, "sites_by_unpaired_electrons": {"0": 6}, "bonds_of_the_added_Cu": {"O": {"mean_number": 2.5, "mean_length_angstrom": 2.07}, "N": {"mean_number": 0.5, "mean_length_angstrom": 1.91}, "Si": {"mean_number": 0.2, "mean_length_angstrom": 2.83}}, "formation_energy_in_r2scan_ev": {"mean": -0.42, "standard_deviation": 0.31, "sites": 6}}, {"charge": "0", "sites_by_where_its_carriers_lie": {"on or beside the defect": 4, "some trapped elsewhere in the film": 2}, "sites_where_it_is_the_lowest_of_the_charges_tried_somewhere_in_the_gap": 2, "sites_by_unpaired_electrons": {"1": 6}, "sites_by_element_with_most_spin": {"Cu": 4, "Hf": 2}, "the_guests_spin_and_bonds_are_of": "the 4 of these sites with no carrier elsewhere", "spin_on_the_added_Cu_where_the_state_has_unpaired_electrons": {"mean": 0.38, "standard_deviation": 0.05, "sites": 4}, "bonds_of_the_added_Cu": {"O": {"mean_number": 1.5, "mean_length_angstrom": 2.07}, "Hf": {"mean_number": 1.5, "mean_length_angstrom": 2.8}, "N": {"mean_number": 0.5, "mean_length_angstrom": 2.08}}, "formation_energy_in_r2scan_ev": {"mean": 2.27, "standard_deviation": 0.39, "sites": 6}}, {"charge": "−1", "sites_by_where_its_carriers_lie": {"on or beside the defect": 6}, "sites_where_it_is_the_lowest_of_the_charges_tried_somewhere_in_the_gap": 6, "sites_by_unpaired_electrons": {"0": 6}, "bonds_of_the_added_Cu": {"O": {"mean_number": 1.7, "mean_length_angstrom": 2.16}, "Hf": {"mean_number": 1.2, "mean_length_angstrom": 2.7}, "Si": {"mean_number": 0.3, "mean_length_angstrom": 2.21}, "N": {"mean_number": 0.2, "mean_length_angstrom": 2.27}}, "formation_energy_in_r2scan_ev": {"mean": 4.72, "standard_deviation": 0.73, "sites": 6}}], "film": {"cells": 6, "atoms_in_a_cell": {"Hf": 20, "N": 20, "O": 50, "Si": 20}, "atoms_of_all_its_cells_by_number_of_bonds_in_r2scan": {"Hf": {"4": 2, "5": 24, "6": 61, "7": 29, "8": 3, "9": 1}, "N": {"3": 69, "4": 50, "5": 1}, "O": {"2": 114, "3": 172, "4": 14}, "Si": {"4": 116, "5": 4}}, "density_in_r2scan_rvv10_g_per_cm3": 6.23, "static_dielectric_constant_in_r2scan": 11.96, "electronic_dielectric_constant_in_r2scan": 3.82, "gap_in_hse06_ev": 4.39, "gap_in_r2scan_ev": 3.43, "cells_found_to_trap_one_hole_stably_with_nothing_added_in_hse06": "6 of 6", "level_of_that_hole_above_valence_edge_in_hse06_ev": {"mean": 0.72, "standard_deviation": 0.17, "sites": 6}, "cells_found_to_trap_one_electron_stably_with_nothing_added_in_hse06": "6 of 6", "level_of_that_electron_above_valence_edge_in_hse06_ev": {"mean": 3.81, "standard_deviation": 0.25, "sites": 6}}, "run_times": ["a batch of r²SCAN relaxations in our DFT code, 177 runs (110 to 111 atoms): 11 to 826 s each on 16 vCPUs (AMD EPYC, Intel Xeon).", "a batch of HSE06 relaxations in our DFT code, 44 runs (110 to 111 atoms): 49 to 880 s each on 16 vCPUs (AMD EPYC, Intel Xeon).", "a batch of HSE06 single points in our DFT code, 6 runs (111 atoms): 240 to 574 s each on 16 vCPUs (AMD EPYC)."]}